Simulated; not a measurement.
{"kind": "the pinning of a ferroelectric domain wall by a point defect", "material": "HfO₂", "phase": "the polar orthorhombic phase (Pca2₁), with its long axis a, its polar and spacer layers of oxygen stacked along b, and its polar axis c. Its non-polar parent is taken as the cubic fluorite", "condition": "on its own relaxed lattice", "wall": "head-to-tail 90° wall on (011), a twin that exchanges b and c, by the operation (a,c,b)", "domains": "B is A under the operation (a,c,b) about a cation's site of the cubic fluorite. The tetragonal pattern is the oxygen columns' alternating shift along a.", "route": "As the wall moves, each oxygen stays within its own tetrahedron of cations.", "defect": "a vacancy of O, neutral", "site": "at (0.25, 0.75, 0.25) of the non-polar parent's cell. The oxygen's site has 3 cation neighbours in A and 4 in B", "method": "Plane-wave PAW DFT at 0 K, with no applied field and no zero-point energy, in our DFT code, whose builds are named with the runs below. The main method is r²SCAN+rVV10, on whose forces the structures were relaxed. The periodic cell has 264 sites and two walls, and is 39 Å long. Its vectors are held at the clean cell's, midway through a step. The defect repeats every 8.8 Å along the wall, one to 74 Å², and every energy is for that area. One wall was put at 4 places, 3.6 Å apart. At each, the defect began on its own site, wherever the switching had carried that, and its diffusion wasn't searched. Deep in a domain the defect lies 11.8 Å or more from either wall. Each time DFT relaxed it, the learned potential PET-MAD then relaxed 11 shaken copies, and DFT tried the lowest other forms that it found, and those from the wall's other places, if any. PET-MAD also relaxed up to 22 starts each time with one nearby oxygen moved by about 1 Å. DFT tried up to three low forms from those, and any like forms from the other places, short of a hop, which lowered none of the structures. Switching carries the defect along, and a wall that leaves it behind wasn't calculated. A wall's stated distance leaves out any slide or lean of under a fifth of a step. At its lowest place, the host's moves and any empty site count from a clean cell whose wall lies only about there, which can shift them by 0.1 Å or more. A climbing elastic band joins each place to the next. It began on the clean wall's path, and on another too where PET-MAD found a lower one from other orders of the moving rows. The values in r²SCAN, PBEsol, LDA and HSE06 are single points on the main method's structures, stretched to each one's own lattice, which tend to agree better than separate relaxations would. Our DFT code's energies are on a shifted 2×2×1 k-mesh, at a cutoff of 540 eV (510 in HSE06). Its search for lower electronic states was on for each of those points. They began as closed shells, and all of the main method's were also tested with spin.", "numerical_checks": "For 55 cases in AlN, GaN and ZnO, a cell of 1.5 or 2 times the area, with longer columns, changed 54 bindings by 0.012 eV on average (7% of their mean size, and 0.15 eV at most, though some under 0.04 eV rose by half or more), and one by 0.22 eV, or 46% (GaN's N vacancy with a charge of +3, which took another form in the wider cell). But the barrier through the defect, less the clean wall's, fell in 46 of the 47 that have one, on average by about 100% of its mean size, and in nine enough to change its sign. For three defects in PbTiO₃, at 2.25 times the area, those two changes were 27% and 87%. For six at HfO₂'s Pbca wall, at twice the area, they were 7% and 104%, and for a charged vacancy the second changed sign. At another of HfO₂'s (010) walls three bindings fell by 8 to 38%, most for a charged vacancy that had held the wall partway through a step. So barriers, and such bindings, hold only for the cell that is named. Other walls of fluorites, and the niobates, hadn't been compared so. In 16 cases VASP's bindings on the same structures differed by 4% on average. Three times as many shaken copies changed none of 15 defects in AlN, HfO₂ and PbTiO₃ by over 1 meV, but shakes can miss a lower form altogether. Only fluorites can have had such starts, and the method says if they did. ", "series": ["The head-to-tail 90° wall on (011), a twin that exchanges b and c, by the operation (a,c,b), moving so that each oxygen stays within its own tetrahedron of cations, in HfO₂, on its own relaxed lattice, with a defect at (0.25, 0.75, 0.25) of the non-polar parent's cell, in a supercell of 264 sites, changing the defect", "The head-to-tail 90° wall on (011), a twin that exchanges b and c, by the operation (a,c,b), moving so that each oxygen stays within its own tetrahedron of cations, with a vacancy of O, neutral, at (0.25, 0.75, 0.25) of the non-polar parent's cell, in a supercell of 264 sites, changing the crystal"], "lab_check": "No measured wall energy, barrier or binding energy was found for HfO₂ or ZrO₂, so these values are unchecked. Of the first twelve 180° walls calculated in Hf₀.₅Zr₀.₅O₂, the main method's lowest is the one that is locally Pbca, which is the one that has been imaged (PMC8814215). That is a weak test, since earlier calculations agree. A preprint's line scans find more La at two of HfO₂'s walls than in the domains (arXiv:2603.15041), and our mark, set beforehand, was that La paired with a vacancy binds by over 0.05 eV at more than half of the walls. It does so at four of the six that were calculated, one of them by only 0.07 eV, and the other two give no binding, since the vacancy hops. That too is weak, as it tests only a sign, and our rule for telling a hop was settled after those runs.", "doubts": ["Some of these results are doubtful; see the notes after them."], "frame": "The wall lies in the xy plane, with the domain A above it and B below, and a step moves it upwards, so that B grows. From the non-polar parent, A's cations are shifted against its anions towards +x, and B's towards −x, and at a 90° wall both towards +z as well. A row is a line of atoms along x.", "meanings": "The binding energy is how far the lowest of the wall's places lies below the defect deep in the domain that it prefers. It's about zero or negative for a defect that repels the wall. It's counted from the named site, and another may be far lower even in a domain. The highest climb is the largest rise from any place to a later one as the wall passes, where steps beyond those calculated are taken to have the clean barrier.", "binding_energy_eV": {"r²SCAN+rVV10": 0.25, "r²SCAN": 0.24, "PBEsol": 0.221, "LDA": 0.231, "HSE06": 0.244}, "energy_deep_in_B_less_that_deep_in_A_eV": {"r²SCAN+rVV10": -0.275, "r²SCAN": -0.279, "PBEsol": -0.259, "LDA": -0.243, "HSE06": -0.256}, "clean_wall's_barrier_eV": {"r²SCAN+rVV10": 0.069, "r²SCAN": 0.064, "PBEsol": 0.079, "LDA": 0.088, "HSE06": 0.06}, "highest_climb_to_pass_the_defect_upwards_and_downwards_eV": {"r²SCAN+rVV10": [0.319, 0.594], "r²SCAN": [0.304, 0.583], "PBEsol": [0.3, 0.559], "LDA": [0.319, 0.562], "HSE06": [0.304, 0.56]}, "agreement": "The methods agree on the sign of the defect's binding energy to the wall, and span 12% of the largest value. The methods agree on the sign of the highest climb to pass the defect, in the harder direction, less the clean wall's barrier, and span 10% of the largest value.", "as_the_wall_passes": {"states": ["defect deep in A", "wall 6.0 Å below the defect", "top of band 1", "wall 1.0 Å above the defect", "defect deep in B"], "energies_eV": {"r²SCAN+rVV10": [0.0, -0.015, -0.003, -0.525, -0.275], "r²SCAN": [0.0, -0.016, -0.002, -0.519, -0.279], "PBEsol": [0.0, -0.008, 0.021, -0.48, -0.259], "LDA": [0.0, -0.006, 0.026, -0.474, -0.243], "HSE06": [0.0, -0.018, -0.002, -0.5, -0.256]}}, "in_r²SCAN+rVV10": {"clean_wall_energy_mJ_per_m2": 348, "single_domain": {"lattice_Å": {"a": 5.231, "b": 5.018, "c": 5.043}, "change_of_polarisation_as_the_wall_passes_by_Berry_phases_µC_per_cm2": 76.6}, "deep_in_A": {"a vacancy of O": {"distances_of_the_nearest_counter_ions_from_the_empty_site_Å": [1.99, 2.13, 2.13, 3.23]}, "furthest_move_of_a_host_atom": "O, by 0.07 Å"}, "deep_in_B": {"a vacancy of O": {"distances_of_the_nearest_counter_ions_from_the_empty_site_Å": [2.07, 2.11, 2.2, 2.24]}, "furthest_move_of_a_host_atom": "O, by 0.09 Å"}, "at_the_lowest_of_the_wall's_places": {"a vacancy of O": {"distances_of_the_nearest_counter_ions_from_the_empty_site_Å": [1.96, 1.97, 2.15, 2.42]}, "furthest_move_of_a_host_atom": "O, by 0.17 Å"}}, "from_the_last_filled_level_to_the_first_empty_one_on_the_k-mesh_deep_in_A_deep_in_B_and_at_the_lowest_place_eV": {"r²SCAN+rVV10": [1.85, 2.1, 2.09], "HSE06": [2.45, 2.75, 2.76], "with_the_walls_and_no_defect": {"r²SCAN+rVV10": 4.98, "HSE06": 6.11}}, "structure_in_r²SCAN+rVV10": {"about": "The atoms within 3.9 Å of the defect at the lowest of the wall's places, in Å from it.", "atoms": ["Hf 0.165 0.936 1.715", "Hf 0.032 0.963 -1.723", "Hf -1.669 -1.349 0.002", "O 1.558 -0.729 1.644", "Hf 1.704 -1.712 -0.099", "O -1.226 -0.745 -1.967", "O -1.630 -0.384 1.827", "O 1.842 -0.332 -1.653", "O -0.072 2.535 -0.255", "O -0.082 -2.599 -0.373", "O 1.937 1.799 1.128", "O -3.105 0.265 -0.143", "O -1.563 2.214 1.649", "O -1.683 1.835 -2.402", "O 1.700 2.286 -1.968", "O 0.124 -0.086 3.632", "O -1.494 -3.017 1.634", "O 0.627 0.383 -3.756"]}, "notes_on_the_results": {"doubts": ["At 2 of its places the flat wall was no minimum, and all or part of it moved with no barrier."]}, "run_times": ["r²SCAN+rVV10 relaxation of the unit cell in our DFT code, with starts or steps proposed by the learned potential PET-MAD, and its Berry phases (12 atoms): 73 s on 8 vCPUs (AMD EPYC).", "r²SCAN+rVV10 relaxations and elastic bands of a clean wall in our DFT code, with starts or steps proposed by the learned potential PET-MAD (132 atoms): 3,622 s on 8 vCPUs (AMD EPYC).", "r²SCAN+rVV10 single points in our DFT code, with a search for lower electronic states (132 atoms): 1,053 s on 8 vCPUs (AMD EPYC).", "r²SCAN+rVV10 relaxations and elastic bands of the clean wall in the defect's cell, in our DFT code, with starts or steps proposed by the learned potential PET-MAD (264 atoms): 4,125 s on 32 vCPUs (AMD EPYC).", "r²SCAN+rVV10 relaxations of the defect with the wall at one place, in our DFT code, with starts or steps proposed by the learned potential PET-MAD, 6 runs (263 atoms): 370 to 10,102 s each on 16 vCPUs (AMD EPYC, Intel Xeon).", "r²SCAN+rVV10 relaxations in our DFT code, where the defect's forms at the wall's places differed, from each other's (263 atoms): 5,690 s on 16 vCPUs (Intel Xeon).", "a search by the learned potential PET-MAD for forms of the defect with one anion moved far, and r²SCAN+rVV10 relaxations in our DFT code of any low ones, 6 runs (263 atoms): 509 to 2,247 s each on 16 vCPUs (AMD EPYC, Intel Xeon).", "r²SCAN+rVV10 elastic bands of one step of the wall, in our DFT code, with starts or steps proposed by the learned potential PET-MAD (263 atoms): 11,281 s on 16 vCPUs (AMD EPYC).", "r²SCAN+rVV10 single points in our DFT code, with a search for lower electronic states, 2 runs (263 to 264 atoms): 2,126 to 16,169 s each on 16 vCPUs (AMD EPYC, Intel Xeon 6975P-C).", "r²SCAN relaxation of the unit cell in our DFT code, with starts or steps proposed by the learned potential PET-MAD, and its Berry phases (12 atoms): 61 s on 8 vCPUs (AMD EPYC).", "r²SCAN single points in our DFT code, with a search for lower electronic states, 2 runs (263 to 264 atoms): 1,973 to 3,069 s each on 16 vCPUs (AMD EPYC, Intel Xeon 6975P-C).", "PBEsol relaxation of the unit cell in our DFT code, with starts or steps proposed by the learned potential PET-MAD, and its Berry phases (12 atoms): 63 s on 8 vCPUs (AMD EPYC).", "PBEsol single points in our DFT code, with a search for lower electronic states, 2 runs (263 to 264 atoms): 509 to 1,190 s each on 16 vCPUs (AMD EPYC, AMD EPYC 9755).", "LDA relaxation of the unit cell in our DFT code, with starts or steps proposed by the learned potential PET-MAD, and its Berry phases (12 atoms): 55 s on 8 vCPUs (AMD EPYC).", "LDA single points in our DFT code, with a search for lower electronic states, 2 runs (263 to 264 atoms): 508 to 1,066 s each on 16 vCPUs (AMD EPYC, AMD EPYC 9755).", "HSE06 relaxation of the unit cell in our DFT code, with starts or steps proposed by the learned potential PET-MAD (12 atoms): 63 s on 8 vCPUs (AMD EPYC).", "HSE06 single points in our DFT code, with a search for lower electronic states, 2 runs (263 to 264 atoms): 263 to 269 s each on one H100."]}